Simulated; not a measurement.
{"material": "amorphous Ge₀.₆Al₀.₄O₁.₃₁N₀.₃₃ on 4H-SiC", "family": "amorphous insulators on GaN and silicon carbide", "design": {"channel": "4H-SiC", "host": "Ge", "guest": "Al", "share": 0.4, "nitrogen": 0.2}, "what": "one periodic stack of amorphous Ge₀.₆Al₀.₄O₁.₃₁N₀.₃₃ and 4H-SiC(0001), with two interfaces", "formula": "Al17C120Ge26H24N17O64Si120", "method": "Quenched from the melt with the learned potential PET-MAD, and partly relaxed in r²SCAN with the channel's inner planes held. The barriers use this stack's line-up, HSE06 edges for the channel, and dielectric-dependent PBE0 edges for the vibrating glass. The channel is two mirrored halves, whose backs are capped with hydrogen and face each other across a gap.", "check_against_measurements": {"summary": "Barriers for holes were compared with 18 photoemission values from three groups, mostly of simple oxides on GaN. A change of insulator within one group's values was 0.63 eV off, against 1.03 eV for predicting no change, but among the metal oxides alone it was hardly better than predicting no change. Barriers for electrons failed the same check (1.6 eV off, no better than no change), and oxynitrides, the interface's own dipole and the other properties are unchecked.", "properties": {"barrier for holes": {"bar": "missed, with an error in a change of 0.63 eV, where 0.5 was allowed and predicting no change gives 1.03", "least_change_taken_as_resolved": "0.65 eV"}}, "failed": {"barrier for electrons": "an error in a change of 1.63 eV, against a bar of 0.50 and 1.60 for predicting no change"}}, "known_limit": "Against 12 measured cases on GaN and SiC, ten of this method's conduction edges were within about 0.8 eV, as often high as low. MgO's was about 3 eV too low, and that of an oxide of Al and Ti 1.5 eV too high. So a change in the barrier for electrons between insulators was no better than predicting none.", "caveats": ["By our own rule, a cell is partly crystallised if its cations' strongest Bragg peak is over half a perfect crystal's. Glassy ones have 0.15 to 0.4 of it, and some lie between.", "The hybrid's gaps of these glasses can miss those of real films by about 2 eV either way. Silica's is 9.9 eV against a measured 8.9 (Afanas'ev and Stesmans, 2000), and MgO's barriers on GaN are 2.3 eV for holes and 0.1 for electrons, against a measured 1.2 and 2.8 (Supardan and colleagues, 2019)."], "quench_ps": 13.8, "partly_crystallised": false, "strongest_bragg_peak_of_the_cations": 0.313, "barriers_ev": {"electrons": 0.62, "holes": 1.75}, "r2scan_gap_at_one_k_point_ev": 0.02, "largest_force_left_ev_angstrom": 0.177, "structure_from_learned_potential": {"lattice_angstrom": [[9.228, 5.328, 0.0], [-9.228, 5.328, 0.0], [0.0, 0.0, 45.27]], "sites_fractional": [["Si", 0.9966, 0.5004, 0.6046], ["Si", 0.1556, 0.8268, 0.6063], ["Si", 0.9985, 0.0003, 0.6056], ["Si", 0.1616, 0.335, 0.6057], ["Si", 0.3273, 0.6652, 0.6045], ["Si", 0.3278, 0.1699, 0.6061], ["Si", 0.5012, 0.5084, 0.6093], ["Si", 0.6661, 0.8399, 0.6063], ["Si", 0.497, 0.0004, 0.6073], ["Si", 0.6601, 0.3318, 0.6048], ["Si", 0.8291, 0.6694, 0.6041], ["Si", 0.8308, 0.1657, 0.6064], ["C", 0.163, 0.6664, 0.5904], ["C", 0.3282, 0.9992, 0.5935], ["C", 0.1635, 0.1688, 0.5911], ["C", 0.3328, 0.5003, 0.592], ["C", 0.4968, 0.8349, 0.5919], ["C", 0.4957, 0.3377, 0.5923], ["C", 0.6638, 0.6711, 0.592], ["C", 0.8328, 0.0017, 0.5912], ["C", 0.6639, 0.1662, 0.5914], ["C", 0.8285, 0.5, 0.5911], ["C", 0.9963, 0.8337, 0.5904], ["C", 0.9951, 0.3332, 0.5914], ["Si", 0.1662, 0.6668, 0.5496], ["Si", 0.3325, 0.9996, 0.5509], ["Si", 0.1663, 0.1671, 0.55], ["Si", 0.3339, 0.4996, 0.5504], ["Si", 0.4996, 0.834, 0.5503], ["Si", 0.4988, 0.3347, 0.5505], ["Si", 0.6657, 0.6674, 0.5503], ["Si", 0.8332, 0.0001, 0.5501], ["Si", 0.6662, 0.1663, 0.5502], ["Si", 0.8324, 0.4997, 0.5498], ["Si", 0.9995, 0.8335, 0.5496], ["Si", 0.9989, 0.333, 0.55], ["C", 0.1667, 0.5, 0.5359], ["C", 0.3333, 0.8333, 0.5359], ["C", 0.1667, 1.0, 0.5359], ["C", 0.3333, 0.3333, 0.5359], ["C", 0.5, 0.6667, 0.5359], ["C", 0.5, 0.1667, 0.5359], ["C", 0.6667, 0.5, 0.5359], ["C", 0.8333, 0.8333, 0.5359], ["C", 0.6667, 1.0, 0.5359], ["C", 0.8333, 0.3333, 0.5359], ["C", 0.0, 0.6667, 0.5359], ["C", 0.0, 0.1667, 0.5359], ["Si", 0.1667, 0.5, 0.4941], ["Si", 0.3333, 0.8333, 0.4941], ["Si", 0.1667, 1.0, 0.4941], ["Si", 0.3333, 0.3333, 0.4941], ["Si", 0.5, 0.6667, 0.4941], ["Si", 0.5, 0.1667, 0.4941], ["Si", 0.6667, 0.5, 0.4941], ["Si", 0.8333, 0.8333, 0.4941], ["Si", 0.6667, 1.0, 0.4941], ["Si", 0.8333, 0.3333, 0.4941], ["Si", 0.0, 0.6667, 0.4941], ["Si", 0.0, 0.1667, 0.4941], ["C", 0.1667, 0.6667, 0.4802], ["C", 0.3333, 0.0, 0.4802], ["C", 0.1667, 0.1667, 0.4802], ["C", 0.3333, 0.5, 0.4802], ["C", 0.5, 0.8333, 0.4802], ["C", 0.5, 0.3333, 0.4802], ["C", 0.6667, 0.6667, 0.4802], ["C", 0.8333, 0.0, 0.4802], ["C", 0.6667, 0.1667, 0.4802], ["C", 0.8333, 0.5, 0.4802], ["C", 0.0, 0.8333, 0.4802], ["C", 0.0, 0.3333, 0.4802], ["Si", 0.1667, 0.6667, 0.4385], ["Si", 0.3333, 0.0, 0.4385], ["Si", 0.1667, 0.1667, 0.4385], ["Si", 0.3333, 0.5, 0.4385], ["Si", 0.5, 0.8333, 0.4385], ["Si", 0.5, 0.3333, 0.4385], ["Si", 0.6667, 0.6667, 0.4385], ["Si", 0.8333, 0.0, 0.4385], ["Si", 0.6667, 0.1667, 0.4385], ["Si", 0.8333, 0.5, 0.4385], ["Si", 0.0, 0.8333, 0.4385], ["Si", 0.0, 0.3333, 0.4385], ["C", 1.0, 0.5, 0.4247], ["C", 0.1667, 0.8333, 0.4247], ["C", 0.0, 0.0, 0.4247], ["C", 0.1667, 0.3333, 0.4247], ["C", 0.3333, 0.6667, 0.4247], ["C", 0.3333, 0.1667, 0.4247], ["C", 0.5, 0.5, 0.4247], ["C", 0.6667, 0.8333, 0.4247], ["C", 0.5, 1.0, 0.4247], ["C", 0.6667, 0.3333, 0.4247], ["C", 0.8333, 0.6667, 0.4247], ["C", 0.8333, 0.1667, 0.4247], ["Si", 1.0, 0.5, 0.3829], ["Si", 0.1667, 0.8333, 0.3829], ["Si", 0.0, 0.0, 0.3829], ["Si", 0.1667, 0.3333, 0.3829], ["Si", 0.3333, 0.6667, 0.3829], ["Si", 0.3333, 0.1667, 0.3829], ["Si", 0.5, 0.5, 0.3829], ["Si", 0.6667, 0.8333, 0.3829], ["Si", 0.5, 1.0, 0.3829], ["Si", 0.6667, 0.3333, 0.3829], ["Si", 0.8333, 0.6667, 0.3829], ["Si", 0.8333, 0.1667, 0.3829], ["C", 0.1667, 0.6667, 0.3689], ["C", 0.3333, 0.0, 0.3689], ["C", 0.1667, 0.1667, 0.3689], ["C", 0.3333, 0.5, 0.3689], ["C", 0.5, 0.8333, 0.3689], ["C", 0.5, 0.3333, 0.3689], ["C", 0.6667, 0.6667, 0.3689], ["C", 0.8333, 0.0, 0.3689], ["C", 0.6667, 0.1667, 0.3689], ["C", 0.8333, 0.5, 0.3689], ["C", 0.0, 0.8333, 0.3689], ["C", 0.0, 0.3333, 0.3689], ["H", 0.1667, 0.6667, 0.3453], ["H", 0.3333, 0.0, 0.3453], ["H", 0.1667, 0.1667, 0.3453], ["H", 0.3333, 0.5, 0.3453], ["H", 0.5, 0.8333, 0.3453], ["H", 0.5, 0.3333, 0.3453], ["H", 0.6667, 0.6667, 0.3453], ["H", 0.8333, 0.0, 0.3453], ["H", 0.6667, 0.1667, 0.3453], ["H", 0.8333, 0.5, 0.3453], ["H", 0.0, 0.8333, 0.3453], ["H", 0.0, 0.3333, 0.3453], ["Si", 0.0022, 0.5003, 0.9996], ["Si", 0.1753, 0.8384, 0.9982], ["Si", 0.0064, 0.0049, 0.0006], ["Si", 0.1763, 0.3421, 0.9988], ["Si", 0.3415, 0.6711, 0.9995], ["Si", 0.3443, 0.1714, 0.9987], ["Si", 0.5041, 0.5068, 0.9972], ["Si", 0.6729, 0.8353, 0.0001], ["Si", 0.5097, 0.0041, 0.0039], ["Si", 0.6731, 0.3352, 0.0008], ["Si", 0.8361, 0.6673, 0.0005], ["Si", 0.8385, 0.1687, 0.0022], ["C", 0.171, 0.6685, 0.0123], ["C", 0.3393, 0.0035, 0.014], ["C", 0.1751, 0.1717, 0.0124], ["C", 0.3397, 0.5054, 0.014], ["C", 0.5061, 0.8347, 0.0147], ["C", 0.5063, 0.3392, 0.0129], ["C", 0.6716, 0.6692, 0.0136], ["C", 0.8379, 0.0018, 0.0146], ["C", 0.6742, 0.1712, 0.016], ["C", 0.8382, 0.5028, 0.0142], ["C", 0.0053, 0.8356, 0.0128], ["C", 0.0055, 0.3363, 0.0136], ["Si", 0.1674, 0.6668, 0.0549], ["Si", 0.3335, 0.0006, 0.0556], ["Si", 0.1688, 0.168, 0.055], ["Si", 0.3346, 0.5009, 0.0553], ["Si", 0.5008, 0.8326, 0.0561], ["Si", 0.5007, 0.3347, 0.0549], ["Si", 0.667, 0.6667, 0.0554], ["Si", 0.8337, 0.9999, 0.056], ["Si", 0.668, 0.1677, 0.0568], ["Si", 0.8339, 0.5005, 0.0558], ["Si", 0.001, 0.8336, 0.0552], ["Si", 0.0014, 0.3343, 0.0556], ["C", 0.1667, 0.5, 0.0694], ["C", 0.3333, 0.8333, 0.0694], ["C", 0.1667, 1.0, 0.0694], ["C", 0.3333, 0.3333, 0.0694], ["C", 0.5, 0.6667, 0.0694], ["C", 0.5, 0.1667, 0.0694], ["C", 0.6667, 0.5, 0.0694], ["C", 0.8333, 0.8333, 0.0694], ["C", 0.6667, 1.0, 0.0694], ["C", 0.8333, 0.3333, 0.0694], ["C", 0.0, 0.6667, 0.0694], ["C", 0.0, 0.1667, 0.0694], ["Si", 0.1667, 0.5, 0.1112], ["Si", 0.3333, 0.8333, 0.1112], ["Si", 0.1667, 1.0, 0.1112], ["Si", 0.3333, 0.3333, 0.1112], ["Si", 0.5, 0.6667, 0.1112], ["Si", 0.5, 0.1667, 0.1112], ["Si", 0.6667, 0.5, 0.1112], ["Si", 0.8333, 0.8333, 0.1112], ["Si", 0.6667, 1.0, 0.1112], ["Si", 0.8333, 0.3333, 0.1112], ["Si", 0.0, 0.6667, 0.1112], ["Si", 0.0, 0.1667, 0.1112], ["C", 0.1667, 0.6667, 0.1252], ["C", 0.3333, 0.0, 0.1252], ["C", 0.1667, 0.1667, 0.1252], ["C", 0.3333, 0.5, 0.1252], ["C", 0.5, 0.8333, 0.1252], ["C", 0.5, 0.3333, 0.1252], ["C", 0.6667, 0.6667, 0.1252], ["C", 0.8333, 0.0, 0.1252], ["C", 0.6667, 0.1667, 0.1252], ["C", 0.8333, 0.5, 0.1252], ["C", 0.0, 0.8333, 0.1252], ["C", 0.0, 0.3333, 0.1252], ["Si", 0.1667, 0.6667, 0.1669], ["Si", 0.3333, 0.0, 0.1669], ["Si", 0.1667, 0.1667, 0.1669], ["Si", 0.3333, 0.5, 0.1669], ["Si", 0.5, 0.8333, 0.1669], ["Si", 0.5, 0.3333, 0.1669], ["Si", 0.6667, 0.6667, 0.1669], ["Si", 0.8333, 0.0, 0.1669], ["Si", 0.6667, 0.1667, 0.1669], ["Si", 0.8333, 0.5, 0.1669], ["Si", 0.0, 0.8333, 0.1669], ["Si", 0.0, 0.3333, 0.1669], ["C", 1.0, 0.5, 0.1806], ["C", 0.1667, 0.8333, 0.1806], ["C", 0.0, 0.0, 0.1806], ["C", 0.1667, 0.3333, 0.1806], ["C", 0.3333, 0.6667, 0.1806], ["C", 0.3333, 0.1667, 0.1806], ["C", 0.5, 0.5, 0.1806], ["C", 0.6667, 0.8333, 0.1806], ["C", 0.5, 1.0, 0.1806], ["C", 0.6667, 0.3333, 0.1806], ["C", 0.8333, 0.6667, 0.1806], ["C", 0.8333, 0.1667, 0.1806], ["Si", 1.0, 0.5, 0.2225], ["Si", 0.1667, 0.8333, 0.2225], ["Si", 0.0, 0.0, 0.2225], ["Si", 0.1667, 0.3333, 0.2225], ["Si", 0.3333, 0.6667, 0.2225], ["Si", 0.3333, 0.1667, 0.2225], ["Si", 0.5, 0.5, 0.2225], ["Si", 0.6667, 0.8333, 0.2225], ["Si", 0.5, 1.0, 0.2225], ["Si", 0.6667, 0.3333, 0.2225], ["Si", 0.8333, 0.6667, 0.2225], ["Si", 0.8333, 0.1667, 0.2225], ["C", 0.1667, 0.6667, 0.2364], ["C", 0.3333, 0.0, 0.2364], ["C", 0.1667, 0.1667, 0.2364], ["C", 0.3333, 0.5, 0.2364], ["C", 0.5, 0.8333, 0.2364], ["C", 0.5, 0.3333, 0.2364], ["C", 0.6667, 0.6667, 0.2364], ["C", 0.8333, 0.0, 0.2364], ["C", 0.6667, 0.1667, 0.2364], ["C", 0.8333, 0.5, 0.2364], ["C", 0.0, 0.8333, 0.2364], ["C", 0.0, 0.3333, 0.2364], ["H", 0.1667, 0.6667, 0.26], ["H", 0.3333, 0.0, 0.26], ["H", 0.1667, 0.1667, 0.26], ["H", 0.3333, 0.5, 0.26], ["H", 0.5, 0.8333, 0.26], ["H", 0.5, 0.3333, 0.26], ["H", 0.6667, 0.6667, 0.26], ["H", 0.8333, 0.0, 0.26], ["H", 0.6667, 0.1667, 0.26], ["H", 0.8333, 0.5, 0.26], ["H", 0.0, 0.8333, 0.26], ["H", 0.0, 0.3333, 0.26], ["O", 0.1813, 0.5677, 0.7758], ["O", 0.9948, 0.507, 0.6403], ["Ge", 0.1376, 0.7875, 0.8439], ["O", 0.5685, 0.8682, 0.9087], ["N", 0.8034, 0.5052, 0.6836], ["Ge", 0.8127, 0.8846, 0.7176], ["Ge", 0.6504, 0.0635, 0.8414], ["O", 0.4973, 0.2441, 0.9145], ["O", 0.2146, 0.0064, 0.6907], ["O", 0.6843, 0.8092, 0.7483], ["Ge", 0.1966, 0.886, 0.9215], ["N", 0.715, 0.9798, 0.7038], ["O", 0.2981, 0.5765, 0.9079], ["N", 0.3921, 0.5438, 0.8478], ["Ge", 0.6789, 0.0103, 0.6636], ["Ge", 0.9755, 0.2545, 0.8783], ["Al", 0.855, 0.3074, 0.9368], ["Al", 0.7964, 0.2696, 0.7848], ["O", 0.8429, 0.1637, 0.965], ["O", 0.0112, 0.0009, 0.6408], ["O", 0.1493, 0.3349, 0.6407], ["O", 0.9741, 0.2707, 0.9165], ["O", 0.748, 0.3955, 0.7985], ["O", 0.2376, 0.6997, 0.8363], ["O", 0.5349, 0.531, 0.7906], ["O", 0.5198, 0.939, 0.7447], ["Al", 0.502, 0.8557, 0.9458], ["N", 0.3682, 0.9877, 0.7961], ["Ge", 0.8491, 0.008, 0.9474], ["O", 0.7992, 0.2143, 0.7484], ["O", 0.0557, 0.7026, 0.6955], ["N", 0.1654, 0.8179, 0.7467], ["Ge", 0.4744, 0.2633, 0.7088], ["O", 0.757, 0.7409, 0.6938], ["Al", 0.355, 0.4417, 0.7237], ["O", 0.8274, 0.6663, 0.6402], ["Ge", 0.4077, 0.712, 0.8321], ["O", 0.6812, 0.3149, 0.9652], ["O", 0.6673, 0.8588, 0.642], ["Ge", 0.9187, 0.4953, 0.7107], ["O", 0.6715, 0.169, 0.6863], ["Al", 0.124, 0.16, 0.7268], ["O", 0.5325, 0.4558, 0.7063], ["Ge", 0.6559, 0.3962, 0.8295], ["Al", 0.6191, 0.2369, 0.8906], ["Al", 0.6745, 0.6587, 0.9425], ["N", 0.9531, 0.6686, 0.8601], ["O", 0.0739, 0.7552, 0.8012], ["N", 0.7292, 0.3536, 0.8618], ["N", 0.4851, 0.7725, 0.796], ["O", 0.0263, 0.4325, 0.8653], ["Ge", 0.1283, 0.3863, 0.7793], ["O", 0.8279, 0.1536, 0.6423], ["O", 0.2412, 0.8235, 0.8838], ["Ge", 0.5058, 0.9463, 0.7852], ["Ge", 0.9064, 0.4914, 0.874], ["O", 0.0222, 0.7462, 0.9177], ["O", 0.3643, 0.6882, 0.9628], ["O", 0.55, 0.1988, 0.7345], ["O", 0.8228, 0.6512, 0.9632], ["Al", 0.1025, 0.3493, 0.6772], ["O", 0.1918, 0.3672, 0.9637], ["O", 0.6679, 0.5602, 0.8419], ["O", 0.3338, 0.3709, 0.9124], ["O", 0.6405, 0.3247, 0.6403], ["Al", 0.9354, 0.6034, 0.9404], ["Ge", 0.1897, 0.9182, 0.7792], ["Al", 0.5475, 0.6765, 0.7722], ["Ge", 0.6604, 0.1137, 0.7247], ["O", 0.1561, 0.3276, 0.7436], ["N", 0.5051, 0.5281, 0.9599], ["O", 0.1206, 0.7969, 0.6412], ["O", 0.2046, 0.978, 0.8443], ["O", 0.8658, 0.4606, 0.914], ["N", 0.6626, 0.0958, 0.8034], ["Ge", 0.5295, 0.1755, 0.6637], ["Ge", 0.2851, 0.4505, 0.8811], ["O", 0.1451, 0.2769, 0.8687], ["O", 0.3198, 0.2505, 0.7275], ["O", 0.8615, 0.9724, 0.9111], ["N", 0.5359, 0.8681, 0.8554], ["N", 0.4502, 0.2915, 0.8293], ["O", 0.3973, 0.9411, 0.9244], ["Ge", 0.7267, 0.9247, 0.8829], ["O", 0.3123, 0.6519, 0.64], ["N", 0.5133, 0.0124, 0.6453], ["O", 0.1796, 0.8387, 0.9627], ["O", 0.5166, 0.0828, 0.8678], ["Al", 0.5385, 0.1598, 0.945], ["N", 0.5201, 0.5388, 0.6473], ["Ge", 0.1012, 0.8688, 0.715], ["O", 0.9984, 0.0123, 0.9645], ["Al", 0.5338, 0.7967, 0.7233], ["O", 0.7879, 0.8372, 0.8591], ["O", 0.9227, 0.5213, 0.7483], ["O", 0.4698, 0.7547, 0.6878], ["Al", 0.0732, 0.6418, 0.7689], ["O", 0.319, 0.1688, 0.6422], ["O", 0.9779, 0.4883, 0.9631], ["Al", 0.6711, 0.5697, 0.6774], ["Ge", 0.9634, 0.6376, 0.6592], ["O", 0.5318, 0.0113, 0.968], ["O", 0.2858, 0.4699, 0.6898], ["O", 0.1856, 0.0753, 0.7899], ["Al", 0.1563, 0.091, 0.6647], ["O", 0.7158, 0.6449, 0.9056], ["N", 0.6794, 0.8426, 0.9606], ["O", 0.2396, 0.3466, 0.8008], ["O", 0.1972, 0.0443, 0.9143], ["Al", 0.3329, 0.4988, 0.9408], ["Ge", 0.7869, 0.6797, 0.8688], ["Ge", 0.4114, 0.6079, 0.6647], ["O", 0.4322, 0.6138, 0.7405], ["Al", 0.3275, 0.2138, 0.9247], ["O", 0.6837, 0.1755, 0.9205], ["Ge", 0.3244, 0.1077, 0.818], ["Ge", 0.4328, 0.9021, 0.8856], ["N", 0.9983, 0.9589, 0.7294], ["Ge", 0.4073, 0.4332, 0.8178], ["O", 0.0967, 0.1862, 0.689], ["O", 0.3705, 0.1707, 0.9626], ["O", 0.9644, 0.3016, 0.7968], ["O", 0.0019, 0.4023, 0.698], ["N", 0.8016, 0.1045, 0.8655]]}, "structure_after_r2scan": {"lattice_angstrom": [[9.228, 5.328, 0.0], [-9.228, 5.328, 0.0], [0.0, 0.0, 45.27]], "sites_fractional": [["Si", 0.9963, 0.4957, 0.6041], ["Si", 0.1558, 0.8233, 0.6059], ["Si", 0.9978, 0.9955, 0.6052], ["Si", 0.1612, 0.3303, 0.6054], ["Si", 0.3274, 0.6609, 0.605], ["Si", 0.327, 0.1637, 0.6064], ["Si", 0.4993, 0.5026, 0.6089], ["Si", 0.6656, 0.8348, 0.6063], ["Si", 0.4973, 0.9951, 0.6071], ["Si", 0.6604, 0.3277, 0.6054], ["Si", 0.828, 0.6649, 0.6037], ["Si", 0.8313, 0.1615, 0.6065], ["C", 0.1629, 0.6624, 0.5906], ["C", 0.3277, 0.9945, 0.5934], ["C", 0.163, 0.1641, 0.5913], ["C", 0.3311, 0.4956, 0.5919], ["C", 0.4956, 0.8294, 0.592], ["C", 0.4947, 0.3319, 0.5927], ["C", 0.6621, 0.6658, 0.592], ["C", 0.8316, 0.9971, 0.5913], ["C", 0.6635, 0.1624, 0.5918], ["C", 0.8272, 0.4953, 0.5912], ["C", 0.995, 0.8289, 0.5902], ["C", 0.9943, 0.3287, 0.5914], ["Si", 0.1667, 0.6666, 0.5496], ["Si", 0.3327, 0.999, 0.5508], ["Si", 0.1667, 0.1668, 0.55], ["Si", 0.334, 0.4994, 0.5503], ["Si", 0.4997, 0.8333, 0.5503], ["Si", 0.499, 0.3339, 0.5506], ["Si", 0.6658, 0.6669, 0.5502], ["Si", 0.8335, 0.9998, 0.55], ["Si", 0.6668, 0.1663, 0.5502], ["Si", 0.8323, 0.499, 0.5497], ["Si", 0.9996, 0.8331, 0.5494], ["Si", 0.9989, 0.3324, 0.5499], ["C", 0.1667, 0.5, 0.5359], ["C", 0.3333, 0.8333, 0.5359], ["C", 0.1667, 1.0, 0.5359], ["C", 0.3333, 0.3333, 0.5359], ["C", 0.5, 0.6667, 0.5359], ["C", 0.5, 0.1667, 0.5359], ["C", 0.6667, 0.5, 0.5359], ["C", 0.8333, 0.8333, 0.5359], ["C", 0.6667, 1.0, 0.5359], ["C", 0.8333, 0.3333, 0.5359], ["C", 0.0, 0.6667, 0.5359], ["C", 0.0, 0.1667, 0.5359], ["Si", 0.1667, 0.5, 0.4941], ["Si", 0.3333, 0.8333, 0.4941], ["Si", 0.1667, 1.0, 0.4941], ["Si", 0.3333, 0.3333, 0.4941], ["Si", 0.5, 0.6667, 0.4941], ["Si", 0.5, 0.1667, 0.4941], ["Si", 0.6667, 0.5, 0.4941], ["Si", 0.8333, 0.8333, 0.4941], ["Si", 0.6667, 1.0, 0.4941], ["Si", 0.8333, 0.3333, 0.4941], ["Si", 0.0, 0.6667, 0.4941], ["Si", 0.0, 0.1667, 0.4941], ["C", 0.1667, 0.6667, 0.4802], ["C", 0.3333, 0.0, 0.4802], ["C", 0.1667, 0.1667, 0.4802], ["C", 0.3333, 0.5, 0.4802], ["C", 0.5, 0.8333, 0.4802], ["C", 0.5, 0.3333, 0.4802], ["C", 0.6667, 0.6667, 0.4802], ["C", 0.8333, 0.0, 0.4802], ["C", 0.6667, 0.1667, 0.4802], ["C", 0.8333, 0.5, 0.4802], ["C", 0.0, 0.8333, 0.4802], ["C", 0.0, 0.3333, 0.4802], ["Si", 0.1667, 0.6667, 0.4385], ["Si", 0.3333, 0.0, 0.4385], ["Si", 0.1667, 0.1667, 0.4385], ["Si", 0.3333, 0.5, 0.4385], ["Si", 0.5, 0.8333, 0.4385], ["Si", 0.5, 0.3333, 0.4385], ["Si", 0.6667, 0.6667, 0.4385], ["Si", 0.8333, 0.0, 0.4385], ["Si", 0.6667, 0.1667, 0.4385], ["Si", 0.8333, 0.5, 0.4385], ["Si", 0.0, 0.8333, 0.4385], ["Si", 0.0, 0.3333, 0.4385], ["C", 1.0, 0.5, 0.4247], ["C", 0.1667, 0.8333, 0.4247], ["C", 0.0, 0.0, 0.4247], ["C", 0.1667, 0.3333, 0.4247], ["C", 0.3333, 0.6667, 0.4247], ["C", 0.3333, 0.1667, 0.4247], ["C", 0.5, 0.5, 0.4247], ["C", 0.6667, 0.8333, 0.4247], ["C", 0.5, 1.0, 0.4247], ["C", 0.6667, 0.3333, 0.4247], ["C", 0.8333, 0.6667, 0.4247], ["C", 0.8333, 0.1667, 0.4247], ["Si", 1.0, 0.5, 0.3829], ["Si", 0.1667, 0.8333, 0.3829], ["Si", 0.0, 0.0, 0.3829], ["Si", 0.1667, 0.3333, 0.3829], ["Si", 0.3333, 0.6667, 0.3829], ["Si", 0.3333, 0.1667, 0.3829], ["Si", 0.5, 0.5, 0.3829], ["Si", 0.6667, 0.8333, 0.3829], ["Si", 0.5, 1.0, 0.3829], ["Si", 0.6667, 0.3333, 0.3829], ["Si", 0.8333, 0.6667, 0.3829], ["Si", 0.8333, 0.1667, 0.3829], ["C", 0.1667, 0.6667, 0.3689], ["C", 0.3333, 0.0, 0.3689], ["C", 0.1667, 0.1667, 0.3689], ["C", 0.3333, 0.5, 0.3689], ["C", 0.5, 0.8333, 0.3689], ["C", 0.5, 0.3333, 0.3689], ["C", 0.6667, 0.6667, 0.3689], ["C", 0.8333, 0.0, 0.3689], ["C", 0.6667, 0.1667, 0.3689], ["C", 0.8333, 0.5, 0.3689], ["C", 0.0, 0.8333, 0.3689], ["C", 0.0, 0.3333, 0.3689], ["H", 0.1667, 0.6667, 0.3453], ["H", 0.3333, 0.0, 0.3453], ["H", 0.1667, 0.1667, 0.3453], ["H", 0.3333, 0.5, 0.3453], ["H", 0.5, 0.8333, 0.3453], ["H", 0.5, 0.3333, 0.3453], ["H", 0.6667, 0.6667, 0.3453], ["H", 0.8333, 0.0, 0.3453], ["H", 0.6667, 0.1667, 0.3453], ["H", 0.8333, 0.5, 0.3453], ["H", 0.0, 0.8333, 0.3453], ["H", 0.0, 0.3333, 0.3453], ["Si", 0.9959, 0.4964, 0.9982], ["Si", 0.1718, 0.8379, 0.9994], ["Si", 0.0028, 0.0036, 1.0], ["Si", 0.1737, 0.3408, 0.9987], ["Si", 0.3369, 0.6681, 0.9995], ["Si", 0.3407, 0.1697, 0.9988], ["Si", 0.5066, 0.5107, 0.9965], ["Si", 0.6715, 0.839, 0.0008], ["Si", 0.5038, 0.0019, 0.0038], ["Si", 0.6707, 0.3355, 0.0008], ["Si", 0.8361, 0.6684, 0.0005], ["Si", 0.8369, 0.1679, 0.0033], ["C", 0.1665, 0.6657, 0.0118], ["C", 0.3365, 0.0033, 0.0146], ["C", 0.1721, 0.1703, 0.012], ["C", 0.3387, 0.5041, 0.0136], ["C", 0.5018, 0.8337, 0.0148], ["C", 0.5039, 0.339, 0.0124], ["C", 0.6714, 0.6712, 0.0136], ["C", 0.8373, 0.0022, 0.0153], ["C", 0.6704, 0.1697, 0.0157], ["C", 0.8357, 0.5024, 0.0139], ["C", 0.0033, 0.8361, 0.0131], ["C", 0.0044, 0.3366, 0.0136], ["Si", 0.1661, 0.6657, 0.0547], ["Si", 0.3333, 0.0007, 0.0559], ["Si", 0.1681, 0.1675, 0.0548], ["Si", 0.3347, 0.5007, 0.0551], ["Si", 0.5, 0.8325, 0.0561], ["Si", 0.5003, 0.335, 0.0548], ["Si", 0.6669, 0.6668, 0.0553], ["Si", 0.8339, 0.9998, 0.0563], ["Si", 0.6673, 0.1675, 0.0566], ["Si", 0.8338, 0.5004, 0.0556], ["Si", 0.0004, 0.8338, 0.0552], ["Si", 0.0015, 0.3348, 0.0555], ["C", 0.1667, 0.5, 0.0694], ["C", 0.3333, 0.8333, 0.0694], ["C", 0.1667, 1.0, 0.0694], ["C", 0.3333, 0.3333, 0.0694], ["C", 0.5, 0.6667, 0.0694], ["C", 0.5, 0.1667, 0.0694], ["C", 0.6667, 0.5, 0.0694], ["C", 0.8333, 0.8333, 0.0694], ["C", 0.6667, 1.0, 0.0694], ["C", 0.8333, 0.3333, 0.0694], ["C", 0.0, 0.6667, 0.0694], ["C", 0.0, 0.1667, 0.0694], ["Si", 0.1667, 0.5, 0.1112], ["Si", 0.3333, 0.8333, 0.1112], ["Si", 0.1667, 1.0, 0.1112], ["Si", 0.3333, 0.3333, 0.1112], ["Si", 0.5, 0.6667, 0.1112], ["Si", 0.5, 0.1667, 0.1112], ["Si", 0.6667, 0.5, 0.1112], ["Si", 0.8333, 0.8333, 0.1112], ["Si", 0.6667, 1.0, 0.1112], ["Si", 0.8333, 0.3333, 0.1112], ["Si", 0.0, 0.6667, 0.1112], ["Si", 0.0, 0.1667, 0.1112], ["C", 0.1667, 0.6667, 0.1252], ["C", 0.3333, 0.0, 0.1252], ["C", 0.1667, 0.1667, 0.1252], ["C", 0.3333, 0.5, 0.1252], ["C", 0.5, 0.8333, 0.1252], ["C", 0.5, 0.3333, 0.1252], ["C", 0.6667, 0.6667, 0.1252], ["C", 0.8333, 0.0, 0.1252], ["C", 0.6667, 0.1667, 0.1252], ["C", 0.8333, 0.5, 0.1252], ["C", 0.0, 0.8333, 0.1252], ["C", 0.0, 0.3333, 0.1252], ["Si", 0.1667, 0.6667, 0.1669], ["Si", 0.3333, 0.0, 0.1669], ["Si", 0.1667, 0.1667, 0.1669], ["Si", 0.3333, 0.5, 0.1669], ["Si", 0.5, 0.8333, 0.1669], ["Si", 0.5, 0.3333, 0.1669], ["Si", 0.6667, 0.6667, 0.1669], ["Si", 0.8333, 0.0, 0.1669], ["Si", 0.6667, 0.1667, 0.1669], ["Si", 0.8333, 0.5, 0.1669], ["Si", 0.0, 0.8333, 0.1669], ["Si", 0.0, 0.3333, 0.1669], ["C", 1.0, 0.5, 0.1806], ["C", 0.1667, 0.8333, 0.1806], ["C", 0.0, 0.0, 0.1806], ["C", 0.1667, 0.3333, 0.1806], ["C", 0.3333, 0.6667, 0.1806], ["C", 0.3333, 0.1667, 0.1806], ["C", 0.5, 0.5, 0.1806], ["C", 0.6667, 0.8333, 0.1806], ["C", 0.5, 1.0, 0.1806], ["C", 0.6667, 0.3333, 0.1806], ["C", 0.8333, 0.6667, 0.1806], ["C", 0.8333, 0.1667, 0.1806], ["Si", 1.0, 0.5, 0.2225], ["Si", 0.1667, 0.8333, 0.2225], ["Si", 0.0, 0.0, 0.2225], ["Si", 0.1667, 0.3333, 0.2225], ["Si", 0.3333, 0.6667, 0.2225], ["Si", 0.3333, 0.1667, 0.2225], ["Si", 0.5, 0.5, 0.2225], ["Si", 0.6667, 0.8333, 0.2225], ["Si", 0.5, 1.0, 0.2225], ["Si", 0.6667, 0.3333, 0.2225], ["Si", 0.8333, 0.6667, 0.2225], ["Si", 0.8333, 0.1667, 0.2225], ["C", 0.1667, 0.6667, 0.2364], ["C", 0.3333, 0.0, 0.2364], ["C", 0.1667, 0.1667, 0.2364], ["C", 0.3333, 0.5, 0.2364], ["C", 0.5, 0.8333, 0.2364], ["C", 0.5, 0.3333, 0.2364], ["C", 0.6667, 0.6667, 0.2364], ["C", 0.8333, 0.0, 0.2364], ["C", 0.6667, 0.1667, 0.2364], ["C", 0.8333, 0.5, 0.2364], ["C", 0.0, 0.8333, 0.2364], ["C", 0.0, 0.3333, 0.2364], ["H", 0.1667, 0.6667, 0.26], ["H", 0.3333, 0.0, 0.26], ["H", 0.1667, 0.1667, 0.26], ["H", 0.3333, 0.5, 0.26], ["H", 0.5, 0.8333, 0.26], ["H", 0.5, 0.3333, 0.26], ["H", 0.6667, 0.6667, 0.26], ["H", 0.8333, 0.0, 0.26], ["H", 0.6667, 0.1667, 0.26], ["H", 0.8333, 0.5, 0.26], ["H", 0.0, 0.8333, 0.26], ["H", 0.0, 0.3333, 0.26], ["O", 0.1624, 0.5281, 0.7721], ["O", 0.9922, 0.4994, 0.6401], ["Ge", 0.1314, 0.7353, 0.8435], ["O", 0.5461, 0.8153, 0.9098], ["N", 0.7979, 0.4887, 0.6818], ["Ge", 0.802, 0.8561, 0.7173], ["Ge", 0.648, 0.0295, 0.8444], ["O", 0.4864, 0.212, 0.9129], ["O", 0.2061, 0.9791, 0.6911], ["O", 0.6758, 0.7733, 0.748], ["Ge", 0.1877, 0.8563, 0.9249], ["N", 0.711, 0.9574, 0.7035], ["O", 0.2848, 0.5442, 0.9061], ["N", 0.3787, 0.4937, 0.8481], ["Ge", 0.681, 0.0006, 0.6637], ["Ge", 0.9665, 0.1809, 0.8797], ["Al", 0.8516, 0.2838, 0.9383], ["Al", 0.7881, 0.2262, 0.7868], ["O", 0.8394, 0.1601, 0.9669], ["O", 0.0085, 0.9893, 0.6404], ["O", 0.1493, 0.3282, 0.6405], ["O", 0.934, 0.1722, 0.9195], ["O", 0.7406, 0.3558, 0.7991], ["O", 0.2232, 0.64, 0.8333], ["O", 0.5447, 0.5, 0.7947], ["O", 0.5147, 0.9054, 0.7465], ["Al", 0.4977, 0.8465, 0.9467], ["N", 0.3562, 0.9363, 0.7981], ["Ge", 0.8472, 0.0055, 0.9445], ["O", 0.7894, 0.1786, 0.75], ["O", 0.0419, 0.6765, 0.6946], ["N", 0.153, 0.7807, 0.7459], ["Ge", 0.4667, 0.2334, 0.7097], ["O", 0.7536, 0.7109, 0.6939], ["Al", 0.3441, 0.4089, 0.7233], ["O", 0.8243, 0.6568, 0.64], ["Ge", 0.3997, 0.6646, 0.832], ["O", 0.6754, 0.3183, 0.9647], ["O", 0.6668, 0.8496, 0.6421], ["Ge", 0.9132, 0.4703, 0.7086], ["O", 0.6711, 0.1533, 0.6875], ["Al", 0.1147, 0.1286, 0.726], ["O", 0.5224, 0.4252, 0.7055], ["Ge", 0.6407, 0.3358, 0.8303], ["Al", 0.6035, 0.186, 0.8911], ["Al", 0.6939, 0.6837, 0.9414], ["N", 0.9432, 0.6031, 0.8585], ["O", 0.0604, 0.7083, 0.8004], ["N", 0.7217, 0.2715, 0.859], ["N", 0.4814, 0.7304, 0.7964], ["O", 0.0187, 0.362, 0.8697], ["Ge", 0.119, 0.3517, 0.7784], ["O", 0.8293, 0.147, 0.6426], ["O", 0.2288, 0.7741, 0.8796], ["Ge", 0.5004, 0.9052, 0.7871], ["Ge", 0.8974, 0.425, 0.8716], ["O", 0.0294, 0.7035, 0.9182], ["O", 0.3582, 0.6787, 0.9629], ["O", 0.5367, 0.1609, 0.735], ["O", 0.8256, 0.6565, 0.9635], ["Al", 0.0959, 0.3221, 0.6768], ["O", 0.1888, 0.3641, 0.9633], ["O", 0.646, 0.4782, 0.8516], ["O", 0.3328, 0.3486, 0.9143], ["O", 0.6398, 0.3172, 0.6416], ["Al", 0.8849, 0.566, 0.9354], ["Ge", 0.1817, 0.8736, 0.7796], ["Al", 0.5485, 0.6358, 0.7734], ["Ge", 0.6531, 0.0817, 0.7254], ["O", 0.1417, 0.2924, 0.7425], ["N", 0.5154, 0.5412, 0.9587], ["O", 0.1197, 0.793, 0.6411], ["O", 0.1779, 0.9233, 0.8432], ["O", 0.863, 0.4153, 0.9113], ["N", 0.6547, 0.0551, 0.8058], ["Ge", 0.5279, 0.1603, 0.6642], ["Ge", 0.2749, 0.4099, 0.8818], ["O", 0.1437, 0.2195, 0.8732], ["O", 0.3111, 0.22, 0.7276], ["O", 0.8065, 0.8644, 0.9159], ["N", 0.5286, 0.8187, 0.8561], ["N", 0.4369, 0.2413, 0.8289], ["O", 0.3738, 0.8873, 0.923], ["Ge", 0.6967, 0.852, 0.8826], ["O", 0.3123, 0.6451, 0.6407], ["N", 0.5141, 0.0018, 0.6454], ["O", 0.1823, 0.8514, 0.9643], ["O", 0.5039, 0.0276, 0.8699], ["Al", 0.539, 0.162, 0.9468], ["N", 0.5118, 0.5241, 0.6472], ["Ge", 0.0926, 0.8427, 0.7156], ["O", 0.9915, 0.0073, 0.9637], ["Al", 0.5182, 0.7579, 0.7261], ["O", 0.7642, 0.7612, 0.8612], ["O", 0.9011, 0.4918, 0.7458], ["O", 0.4625, 0.7254, 0.6904], ["Al", 0.0532, 0.6017, 0.7674], ["O", 0.3173, 0.1537, 0.6427], ["O", 0.9574, 0.47, 0.9618], ["Al", 0.6547, 0.5435, 0.676], ["Ge", 0.9635, 0.6322, 0.6574], ["O", 0.5129, 0.0035, 0.9674], ["O", 0.2761, 0.4455, 0.6902], ["O", 0.1811, 0.0336, 0.7894], ["Al", 0.1535, 0.0655, 0.6643], ["O", 0.7429, 0.5875, 0.9113], ["N", 0.6756, 0.8522, 0.9622], ["O", 0.2427, 0.3191, 0.7975], ["O", 0.1897, 0.0118, 0.9136], ["Al", 0.3339, 0.4898, 0.9407], ["Ge", 0.7863, 0.6182, 0.8719], ["Ge", 0.3997, 0.5864, 0.6652], ["O", 0.4258, 0.5731, 0.7427], ["Al", 0.3166, 0.1836, 0.924], ["O", 0.6746, 0.1484, 0.923], ["Ge", 0.3085, 0.0564, 0.8189], ["Ge", 0.4123, 0.8405, 0.8858], ["N", 0.9876, 0.93, 0.7291], ["Ge", 0.4005, 0.3885, 0.8181], ["O", 0.0935, 0.1613, 0.6883], ["O", 0.3684, 0.168, 0.9623], ["O", 0.9604, 0.267, 0.7981], ["O", 0.9888, 0.3721, 0.6964], ["N", 0.7937, 0.0367, 0.8673]]}, "definitions": "The barrier for holes is the channel's valence edge less the insulator's, and that for electrons is the insulator's conduction edge less the channel's. By our own rule, the glass's valence edge passes over one filled level for every 20 anions, which in oxides usually puts it 0.2 to 0.7 eV under the highest, and with nitrogen can put it further. Its conduction edge passes over up to as many empty levels that are spread over fewer than ten atoms.", "run_times": ["r²SCAN and HSE06 on the channel's crystal (8 atoms): 8 s on 16 vCPUs (Intel Xeon).", "melt, quench and vibrations of the glass with PET-MAD, 6 runs (119 atoms): 2,184 to 2,567 s each on 4 vCPUs (AMD EPYC).", "r²SCAN relaxation of the glass in the DFT code, 6 runs (119 atoms): 237 to 521 s each on 16 vCPUs (Intel Xeon).", "levels of the glass in the DFT code, once with HSE06 and twice with dielectric-dependent PBE0, 6 runs (119 atoms): 256 to 928 s each on 16 vCPUs (AMD EPYC, Intel Xeon).", "melt and quench of the insulator on the channel with PET-MAD, 10 runs (292 atoms): 1,100 to 2,291 s each on 16 vCPUs (AMD EPYC).", "r²SCAN relaxation of the stack in the DFT code, 10 runs (388 atoms): 215 to 598 s each on 16 vCPUs (AMD EPYC, Intel Xeon)."]}